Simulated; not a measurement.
{"formula": "ZrMn6GaSn5", "space_group": "P-6m2", "property": "orbital make-up of the electronic states", "method": {"name": "r²SCAN, with Löwdin's projections of the states", "program": "our DFT code", "known_error": "In our tests on 61 crystals, our DFT code and VASP agreed within 0.05 eV on a centre and 1 point on a share nine times in ten, but another choice of orbitals often changes a share by 10 to 60% of itself, and typically moves a centre by 0.1 eV, or by 0.3 for an early metal's d and 0.7 for a metal's p."}, "notes": ["Our DFT code projects the states on free atoms' orbitals, made orthogonal by Löwdin's method, and our own script averages over energy, so counts and shares are approximate.", "A shell's centre is the mean energy of the middle 80% of its filled states, over all its element's atoms, and its marks are the means around their 10% and 90% points. Its count includes its share of the bonds, so a formally empty shell has one too.", "Energies are from the Fermi level, and states are counted down to −12 eV, or −17 for Zr 4d, Ga 4s, Ga 4p, Sn 5s and Sn 5p. A shell may have gaps between its marks, so its centre is a mean and needn't be a level. Weight in a distant band can pull a mark far out, and the centre too.", "Densities of states are of both spins, and are converged to about 5%, except beside narrow peaks and in dips. Those at the Fermi level are averaged over about 0.1 eV, so beside a steep edge they take in its tail.", "The rest of the states lies in shells that aren't named, such as most elements' outer s, or in no orbital, as between the atoms. Most metals' empty p shells aren't projected on, so their neighbours' counts and shares take in part of that weight.", "These states are calculated without spin–orbit coupling, which would split Sn 5p.", "The remaining notes are on the crystal's structure and ground state.", "r²SCAN puts grey tin, the reference for Sn, about 0.1 eV per atom too far below white tin, the metal (against the real difference in Mehl et al., arXiv:2010.07168). So a metal's formation energy can be about 0.1 eV too high for each Sn atom, as our fit to measured intermetallics also finds, with a wide scatter. That changes its energy above the hull only where elemental Sn is a competing phase.", "r²SCAN can give a metal moments that are too large, or that the real one lacks, and can choose the wrong order.", "r²SCAN's large moments on Mn made several metals' volumes over 5% too large in our tests."], "caution": "The crystal's structure or ground state is in some doubt; see the notes after the results.", "structure": {"cell": {"a": 5.506, "c": 8.987}, "sites": [["Zr", "1a", 0, 0, 0], ["Mn", "6n", 0.4966, 0.5034, 0.2395], ["Ga", "1c", "1/3", "2/3", 0], ["Sn", "1d", "1/3", "2/3", 0.5], ["Sn", "1e", "2/3", "1/3", 0], ["Sn", "1f", "2/3", "1/3", 0.5], ["Sn", "2g", 0, 0, 0.3302]], "relaxed_in": "r²SCAN", "starting_structure": "a calculated one from the Materials Project"}, "values": {"filled_shells": {"Zr 4d": {"electrons_per_atom": 3.2, "centre_eV": -1.86, "lower_mark_eV": -5.8, "upper_mark_eV": -0.3}, "Mn 3d": {"electrons_per_atom": 5.7, "centre_eV": -2.73, "lower_mark_eV": -4.3, "upper_mark_eV": -0.8}, "Ga 4s": {"electrons_per_atom": 1.3, "centre_eV": -6.75, "lower_mark_eV": -9.1, "upper_mark_eV": -2.8}, "Ga 4p": {"electrons_per_atom": 2.6, "centre_eV": -3.03, "lower_mark_eV": -6.8, "upper_mark_eV": -0.8}, "Sn 5s": {"electrons_per_atom": 1.5, "centre_eV": -7.65, "lower_mark_eV": -10.2, "upper_mark_eV": -2.8}, "Sn 5p": {"electrons_per_atom": 3.0, "centre_eV": -3.36, "lower_mark_eV": -7.3, "upper_mark_eV": -0.8}}, "states_at_the_fermi_level_per_eV_per_atom": 0.57, "mean_states_per_eV_per_atom_in_ranges_from_the_fermi_level": {"−1.5 to 0 eV": 0.65, "−0.3 to 0 eV": 0.56, "0 to 0.3 eV": 0.47, "0 to 1.5 eV": 0.62}, "shares_at_the_fermi_level_percent": {"Mn 3d": 62, "Sn 5p": 17, "Zr 4d": 9, "Ga 4p": 3, "Sn 5s": 2, "the rest": 8}, "states_at_the_fermi_level_per_eV_per_atom_of_its_element": {"Zr 4d": 0.64, "Mn 3d": 0.75, "Ga 4s": 0.032, "Ga 4p": 0.2, "Sn 5s": 0.03, "Sn 5p": 0.25}}, "ground_state": {"method": "r²SCAN", "program": "our DFT code", "energy_above_hull_meV_per_atom": 18, "magnetic_order": "antiferromagnetic"}, "notes_on_the_results": {"notes": ["Within 1.5 eV of the Fermi level the density of states, per eV and atom and averaged over about 0.1 eV, is highest (0.85) at −0.45 eV. Within 1.5 eV of the Fermi level it is lowest (0.40) at +0.25 eV.", "The remaining notes are on the crystal's structure and ground state.", "In its magnetic order, a distortion strains the crystal by up to 0.4% and shifts atoms by up to 0.08 Å, which is averaged out in the structure that is given."]}, "run_times": {"this_property": ["Our DFT code, r²SCAN single point with density of states (26 atoms, 7×7×7 k-mesh, 13×13×13 k-mesh for the density of states, spin-polarised): 22 min on 16 vCPUs (AMD EPYC)."]}}